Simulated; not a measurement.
{"formula": "Ca2Ir2Si2B", "space_group": "C2/m", "property": "Bader charges", "method": {"name": "r²SCAN, with Bader's analysis of the density", "program": "our DFT code", "known_error": "In our tests on over 100 crystals, our DFT code's and VASP's mean charges of an element differed by 0.01 e in the median, and by about 0.3 e at most, in perchlorates, where our DFT code's match a calculation with all the electrons."}, "notes": ["A Bader charge is not an oxidation state: in a salt it's usually smaller, and in an alloy it also counts how the atoms share the space.", "Our own script averages the atoms' charges, and gives any maximum of the density on a bond between two like atoms of a non-metal or metalloid to those atoms.", "Electrons between the atoms, as in an electride, count as an atom's unless the density has a maximum there.", "The values leave out spin–orbit coupling."], "values": {"mean_charges_e": {"Ca": 1.41, "Ir": -1.78, "Si": 0.34, "B": 0.08}, "mean_basin_volumes_Å3": {"Ca": 13.2, "Ir": 26.1, "Si": 17.2, "B": 10.9}}, "structure": {"cell": {"a": 10.811, "b": 4.167, "c": 7.121, "beta": 129.41}, "sites": [["Ca", "4i", 0.4308, 0, 0.1657], ["Ir", "4i", 0.2092, 0, 0.3181], ["Si", "4i", 0.1512, 0, 0.5915], ["B", "2a", 0, 0, 0]], "relaxed_in": "r²SCAN", "starting_structure": "a calculated one from the Alexandria database"}, "ground_state": {"method": "r²SCAN", "program": "our DFT code", "energy_above_hull_meV_per_atom": 0, "magnetic_order": "none"}, "run_times": {"this_property": ["Our DFT code, r²SCAN single point with Bader charges (7 atoms, 720 k-points): 13 s on 16 vCPUs (AMD EPYC)."]}}